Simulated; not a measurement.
{"formula": "La2Au2Sb", "space_group": "P4/mbm", "property": "optical response and colour of a metal", "method": {"name": "r²SCAN+rVV10", "program": "dft", "known_error": "In our tests on 21 metals, its reflectance near 633 nm missed the measured one by 4 percentage points in the median, but by 19 to 28 in copper, TiN and AuAl₂, and in an earlier test by 38 in VN."}, "notes": ["The spectrum is that of independent particles, without local fields or spin–orbit coupling. The free electrons' damping isn't calculated, but taken as 0.1 eV. The transitions between bands are smeared by 0.1 eV, and their lifetimes, which would smooth peaks and dips, are left out.", "A reflectance is a flat surface's at normal incidence, and the colour is that of its mirror reflection in daylight. They and ε are means over polarisations. The film is free-standing and has that mean ε, and the sunlight is AM1.5G. The sphere is far smaller than the wavelength, and a value for a range is a mean over photon energy. The dip is the lowest clear local minimum from 390 to 750 nm, and its place is only rough.", "r²SCAN+rVV10 puts the filled d bands of Au too high, so any transitions from them begin too low, in a true metal by some tenths of an eV. r²SCAN+rVV10 misplaces the f levels of La, so the transitions from or to them are unreliable.", "The lowest plasmon is taken as the first energy at which ε₁ rises through zero with an ε₂ under 2, or under 5 if that zero is sharp. The strongest peak of energy loss can lie far higher. Over 8 eV ε₁ often grazes zero, so the plasmon can be many eV wide, and another zero could have counted. Its energy hasn't been tested against measurement."], "structure": {"cell": {"a": 7.947, "c": 4.184}, "sites": [["La", "4g", 0.1762, 0.6762, 0], ["Au", "4h", 0.3762, 0.8762, 0.5], ["Sb", "2b", 0, 0, 0.5]], "relaxed_in": "r²SCAN+rVV10", "starting_structure": "a calculated one from the Alexandria database"}, "values": {"unscreened_plasma_energy_of_free_electrons_eV": 3.49, "least_unscreened_plasma_energy_over_polarisations_eV": 3.41, "polarisation_of_plasmon_and_onset": "none, as they are those of the mean ε", "lowest_plasmon_eV": 12.65, "interband_onset_eV": null, "reflectance_percent": {"450 nm": 49, "550 nm": 47, "633 nm": 57, "650 nm": 58}, "permittivity_at_633_nm": {"ε1": -4.9, "ε2": 19}, "dip_in_reflectance": {"wavelength_nm": 490, "reflectance_percent": 45}, "interband_ε2": {"0.5 eV": 34, "0.75 eV": 33, "1 eV": 42, "1.25 eV": 31, "1.5 eV": 23, "2 eV": 17, "3 eV": 11, "5 eV": 6.8}, "plasmonic_quality_−ε1/ε2_at_633_nm": 0.26, "colour_CIELAB": {"L*": 76, "a*": 7, "b*": 2, "C*": 7}, "sunlight_absorbed_by_an_opaque_piece_percent": 44, "daylight_through_a_10_nm_film_percent": 30, "width_of_hyperbolic_range_eV": 0.0, "absorption_of_a_small_sphere_in_water_um2_per_um3": {"400 to 700 nm": 17, "700 to 1350 nm": 5.5}, "mean_interband_ε2_from_800_to_2500_nm": 33}, "ground_state": {"method": "r²SCAN+rVV10", "program": "dft", "energy_above_hull_meV_per_atom": 129, "magnetic_order": "none"}, "notes_on_the_results": {"notes": ["The free electrons' plasma energy is 3.49 eV (3.4 across c and 3.6 along c). The mean ε₁ first rises through zero at 0.63 eV, but with an ε₂ of 36 that is too damped to count as a plasmon. The lowest zero that is sharp, or has little loss, is the plasmon at 12.65 eV.", "Up to 8 eV, the mean ε₂ of the transitions between bands has local peaks of 43 at 1.0 eV and 5.4 at 6.9 eV. It is already over 1 at 0.3 eV, the lowest energy that is looked at, so no onset is given. A clear window, in which it stays under 1 just above the plasmon, is looked for only where the plasmon lies under 5 eV.", "At 633 nm, by axis, ε is −6.1 + 23i across c and −2.6 + 11i along c. Depending on the polarisation, it reflects 61% across c and 49% along c, a contrast of 12 points.", "The absorption of a small sphere of it in water has no strong, clear peak between 0.5 and 5 eV, but rises to 73 μm² per μm³ by 5 eV. The sphere's plasmon needs ε₁ near −3.5 and a small ε₂.", "From 2.20 eV to 5.23 eV, ε₁ is negative for one polarisation and positive for another, and that is the widest of several such stretches. But to count as hyperbolic it has to be larger in size than ε₂ in both, and no such range is 0.05 eV wide. Within that stretch it comes nearest at 3.00 eV, where ε is −5.5 + 13i across c and 3.9 + 7.6i along c."]}, "run_times": {"this_property": ["r²SCAN+rVV10 single point with independent-particle optics (10 atoms, 216 k-points, 199 bands, k·p interpolation between the k-points): 3.5 min on 4 vCPUs (Intel Xeon)."]}}